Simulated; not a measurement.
{"property": "adsorption energy", "adsorbate": "HCHO", "adsorbate_name": "formaldehyde", "adsorbate_formula": "CH2O", "surface": "bare anatase TiO₂(101)", "series": ["Adsorption of HCHO on bare oxides, changing the oxide"], "definition": "The energy of the slab with one adsorbate, less those of the relaxed clean slab and the free adsorbate, so that a negative one means binding. It has no zero-point, thermal or spin–orbit term.", "method": "Plane-wave PAW DFT, with a dipole correction and Gaussian smearing of 0.01 eV, extrapolated to none. r²SCAN+rVV10 relaxed the slabs at a cutoff of 570 eV with the Γ point. rev-vdW-DF2, RPBE-D3, HSE06-D3 and ωB97M-V are self-consistent single points on those structures, at 510 eV (570 for ωB97M-V). D3 is the dftd3 library's, with zero damping for RPBE and Becke–Johnson damping for HSE06. The free adsorbate is in a box, at Γ. The DFT code's cutoffs are the middle of a smooth edge, and its single points have its search for lower electronic states. The slab's runs have no spin, and that with the adsorbate was tested for a magnetic state.", "slab": "The slab was cut from the bulk crystal, with 4 corrugated layers, of which the lowest is held. Its back is bare and relaxed. Its cell has 96 O and 48 Ti, and one adsorbate on one side, which is 0.86 per nm².", "search": "The learned potential PET-MAD with D3 proposed poses from 80 starts and 48 further moves. DFT took a few steps in 10 trials, and went on to relax 3. The search was for the whole molecule, and didn't look for its reactions, whose products may lie much lower. Starts were put in contact, so a barrier may lie between the gas and a structure here.", "known_errors": "Against 25 measured energies of small molecules on bare MgO, TiO₂ and ZnO, r²SCAN+rVV10 passed our check. It missed them by 0.12 eV on average (20% of their mean), always binding too strongly, and changes between like cases by 0.08 eV (23%). The other methods' errors in the energies were 9% in rev-vdW-DF2, 17% in RPBE-D3, 24% in HSE06-D3 and 19% in ωB97M-V. In 76 adsorptions of molecules on silicon and, less often, its oxide and nitride, mostly weak ones, the mean differences from our values corrected to CCSD(T) were 8% (0.05 eV) for r²SCAN+rVV10, 10% for rev-vdW-DF2, 12% for ωB97M-V, 15% for RPBE-D3 and 17% for HSE06-D3. In 70 random cases, two searches that were at least as thorough as this one differed by over 0.05 eV in five (by up to 1.2 eV, or about 50%), and in a sixth only one of them found a minimum with the molecule whole. So a lower structure is missed in a few per cent or more. In 25 cases, 1.3 to 2 times the area moved the energy by 0.02 eV on average (1%), and 0.19 at most. In 27 cases on nine crystalline faces, a slab half as thick again moved it by 0.01 eV on average (1%) and 0.08 at most, but on rutile TiO₂(110) the thickness moved it by up to 0.3 eV (12%).", "adsorption_energy_eV": {"r²SCAN+rVV10": -1.08, "rev-vdW-DF2": -0.87, "RPBE-D3": -0.54, "HSE06-D3": -1.12, "ωB97M-V": -0.94}, "agreement": "The 5 functionals agree on the sign. They span 0.58 eV, or 54% of r²SCAN+rVV10's value.", "log10_of_the_desorption_rate_per_s": {"about": "Only an estimate, which takes the binding energy for the barrier. Its prefactor of 1e15 per second is assumed, and could be off by two or three powers of ten. Each 0.1 eV of error in the energy is about another, and r²SCAN+rVV10 mostly binds too strongly, so the true rate is probably higher, and may lie outside the range. A reaction may come first.", "150 °C": {"r²SCAN+rVV10": 2, "range_over_the_functionals": [2, 9]}, "300 °C": {"r²SCAN+rVV10": 6, "range_over_the_functionals": [5, 10]}}, "in_r²SCAN+rVV10": {"geometry": {"about": "A bond here is a distance within 0.4 Å of the sum of two covalent radii, or 0.3 Å with H.", "binding": "Its O is bonded to 1 Ti of the surface; its C is bonded to 1 O of the surface.", "bonds_to_the_surface": {"adsorbate O (which had bonds to 1 C) to surface Ti (which had bonds to 5 O)": {"ang": [1.86], "bond_index_ICOBI": [0.95]}, "adsorbate C (which had bonds to 2 H and 1 O) to surface O (which had bonds to 2 Ti)": {"ang": [1.42], "bond_index_ICOBI": [0.91]}}, "height_of_its_lowest_O_over_the_outermost_O_ang": 1.16, "its_most_changed_bonds_free_and_adsorbed_ang": {"C–O": [[1.198, 1.382]], "C–H": [[1.109, 1.098], [1.109, 1.098]]}, "angles_free_and_adsorbed_deg": {"at its bonded C": [[116.0, 122.0, 122.0], [111.0, 111.7, 111.7]]}, "largest_move_in_the_slab_but_for_H_ang": {"O": 0.27}, "shortest_distance_to_its_periodic_images_ang": 8.66}, "parts_of_the_energy_eV": {"straining_the_slab": 1.4, "straining_the_adsorbate": 1.74, "joining_the_two_in_those_shapes": -4.22}, "rVV10's_term_within_the_whole_eV": -0.18, "bader_charges_e": {"net_on_the_adsorbate's_atoms": 0.11, "at_its_closest_bonds_before_and_after": {"adsorbate O (which had bonds to 1 C)": [-1.14, -1.08], "surface Ti (which had bonds to 5 O)": [2.29, 2.33], "adsorbate C (which had bonds to 2 H and 1 O)": [1.1, 1.11], "surface O (which had bonds to 2 Ti)": [-1.04, -1.21]}}, "dipole_of_the_free_adsorbate_debye": 2.3, "shift_of_the_vacuum_level_on_adsorption_eV": -0.17, "vibrations": {"about": "Harmonic and unscaled. The slab is fixed but for atoms bonded to the adsorbate (unless 6.5 or more times as heavy as their partner), so some modes are partly the slab's. The zero-point change is with all of it fixed. The adsorbed list has only modes with over 12% of their kinetic energy on the adsorbate. Modes against the surface are rough, and those under 100 cm⁻¹ aren't listed.", "free_per_cm": [2906, 2856, 1813, 1530, 1265, 1194], "adsorbed_per_cm": [3015, 2967, 1506, 1383, 1202, 1119, 1116, 964, 722, 581, 336, 335, 233, 227, 192, 164], "change_of_zero_point_energy_on_adsorption_eV": 0.16}, "other_relaxed_structures": [{"binding": "Its O is bonded to 1 Ti of the surface.", "closest_bonds": ["adsorbate O (which had bonds to 1 C) to surface Ti (which had bonds to 5 O), 2.22 Å"], "energy_from_the_same_zero_eV": -0.95}], "structure": {"about": "In Å, from the slab's nearest atom, with z along the outward normal.", "cell_ang": [[11.325, 0.0, 0.0], [0.0, 10.247, 0.0], [0.0, 0.0, 30.0]], "adsorbate": ["C 0.00 -0.58 1.29", "O 0.00 -1.94 1.05", "H -0.90 -0.27 1.83", "H 0.90 -0.27 1.83"], "nearest_atoms_of_the_slab": ["O 0.00 0.00 0.00", "Ti 0.00 -1.97 -0.81", "O -1.95 -2.32 -0.88", "O 1.95 -2.32 -0.88", "O 0.00 -3.75 -1.51", "Ti 0.00 0.99 -1.61", "O -3.75 -0.22 -0.14", "O 3.75 -0.22 -0.14", "O 0.00 -0.81 -2.37", "O -1.89 1.37 -1.55", "O 1.89 1.37 -1.55"]}}, "orbital_levels_from_the_vacuum_eV": {"about": "A thin slab's edges differ from a thick crystal's, and may be those of either face. An empty level within 1.2 eV of the vacuum is left out.", "r²SCAN+rVV10": {"clean_slab_over_the_whole_zone": {"highest_filled": -7.73, "lowest_empty": -4.96}, "free_adsorbate": {"highest_filled": -6.51, "lowest_empty": -2.29}, "clean_slab_on_the_mesh": {"highest_filled": -7.85, "lowest_empty": -4.96}, "with_the_adsorbate_on_the_mesh": {"highest_filled": -7.15, "lowest_empty": -4.79, "shares_of_those_on_the_adsorbate": [0.67, 0.0]}}, "HSE06": {"clean_slab_over_the_whole_zone": {"highest_filled": -8.46, "lowest_empty": -4.55}, "free_adsorbate": {"highest_filled": -7.45, "lowest_empty": -1.79}, "clean_slab_on_the_mesh": {"highest_filled": -8.58, "lowest_empty": -4.55}, "with_the_adsorbate_on_the_mesh": {"highest_filled": -7.9, "lowest_empty": -4.41, "shares_of_those_on_the_adsorbate": [0.67, 0.0]}}}, "runs_below": "They are those on the slab with its adsorbate, and any that ran out of memory. The references' had like inputs, and are left out with their warnings. The first steps were stopped after six on purpose, which the DFT code can call a failure.", "run_times": ["search for poses with the learned potential PET-MAD-S 1.6.0 and D3 (148 atoms): 1,261 s on 16 vCPUs (Intel Xeon).", "r²SCAN+rVV10 first steps from several poses in the DFT code, 3 runs (148 atoms): 365 to 1,181 s each on 8 vCPUs (AMD EPYC, Intel Xeon).", "r²SCAN+rVV10 relaxation, 2 runs (148 atoms): 63 to 152 s each on 8 vCPUs (AMD EPYC).", "r²SCAN+rVV10 forces at displaced structures, for vibrations, in the DFT code (148 atoms): 1,473 s on 8 vCPUs (AMD EPYC).", "r²SCAN+rVV10 single point, 2 runs (148 atoms): 518 to 732 s each on 8 vCPUs (AMD EPYC, Intel Xeon).", "rev-vdW-DF2 and RPBE single points (148 atoms): 56 s on 8 vCPUs (AMD EPYC).", "HSE06 single point (148 atoms): 904 s on 8 vCPUs (Intel Xeon).", "run in the DFT code that needed more memory: 1,362 s on 8 vCPUs (Intel Xeon).", "ωB97M-V single point (148 atoms): 839 s on 16 vCPUs (AMD EPYC)."]}